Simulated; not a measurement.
{"formula": "LiNbO3", "space_group": "R3c", "property": "a dopant's or impurity's charge states, levels and formation energy", "of": {"defect": "Al on Li's site"}, "series": ["Guests on Li's site in LiNbO3 (R3c)", "Al on Li's site in different crystals"], "results": {"r²SCAN": {"method": {"name": "r²SCAN supercell at one k-point, searched from several starting structures in PBEsol, corrected for its size, and set against HSE06's band edges, with the energies of the states that are stable or nearly so from a larger supercell of 190 atoms", "program": "VASP 6.6.1 for the supercells and the alignment of the band edges, and our DFT code for the host's permittivities, gap in HSE06 and competing phases, with our own scripts for the search, the relaxations and the size correction", "known_error": "As it's run here, against 16 measured levels of s and p elements on a site (12 in Si or Ge), this method was 0.09 eV off on average, or 7% of the gap (34% at worst), where guessing mid-gap is 31% off. That passed our mark. It gave no value for 2 more. The tests of the method as it's run here weren't blind: the calculation, and our rules for which values count, were refined after results on those cases had been seen, though nothing was fitted to them. Formation energies were checked only for 8 interstitial 3d metals in Si, and were 0.43 eV (16%) from measured ones on average, and mostly too low.", "formation_energies": "They are VASP's, all raised by 0.11 eV, which is our DFT code's difference from it on single points at a charge of +2, each with its own elements. That is because VASP's PAW files here are lighter."}, "values": {"host_band_gap_in_HSE06_eV": 5.03, "stable_charges": [2, 1, 0], "further_charges_may_be_stable": true, "transition_levels": [{"charges": "+2/+1", "rests_on": "the carrier's orbital in the distorted cell without it, which avoids self-interaction", "above_valence_band_eV": 4.42, "below_conduction_band_eV": 0.62, "kind": "electron localised at the defect"}, {"charges": "+1/0", "above_valence_band_eV": null, "below_conduction_band_eV": null}], "formation_energy_with_fermi_level_at_valence_band_top_eV": {"+2": -7.51, "+1": -3.1, "0": null}, "formation_energy_with_fermi_level_in_mid_gap_eV": -2.48, "growth_for_these_energies": {"favours_the_defect": "most", "chemical_potentials_from_elements_at_0_K_eV": {"Al": -2.98, "Li": -1.97}, "in_equilibrium_with": ["solid LiNbO₂ from the Materials Project", "solid AlNbO₄ from the Materials Project"]}, "unpaired_electrons": {"+2": 0, "+1": 1}, "capture_of_a_carrier": {"charge_before": 1, "captures": "hole", "zero_phonon_line_eV": 4.41, "relaxation_energy_eV": 0.7, "mean_phonon_energy_meV": 82, "huang_rhys_factor": 8.4, "classical_barrier_to_nonradiative_capture_eV": 4.97, "emission_peak_if_radiative_eV": 3.72, "emission_width_at_300_K_eV": 0.59}}, "bader_charges": {"method": "Bader's partition of r²SCAN's density in our DFT code, on VASP's structures and spins, in units of e. They are usually much smaller than formal charges.", "by_the_cell's_charge": {"+2": {"guest": 2.6, "atom_that_it_replaces": 0.91, "nearest_neighbours": [{"element": "O", "count": 6, "mean_charge": -1.38, "in_the_perfect_crystal": -1.26}]}}}, "second_code": {"method": "Our DFT code repeated the stable states in r²SCAN as single points on VASP's structures and spins, with its own PAW files and its own energies of the elements. It then searched each for a lower electronic state, with the spin free and the atoms held. The structures, the band edges, any change in a larger supercell and any hydrogen-like estimate are taken from the first calculation, so those aren't checked. For a localised carrier only the closed shell at its structure was repeated, since its energy is taken from that.", "levels_above_valence_band": {"(+2/+1)": {"VASP_eV": 4.42, "dft_eV": 4.49, "difference_as_percent_of_the_gap": 1.6}}, "formation_energy_from_the_elements_in_mid_gap": {"VASP_eV": -3.59, "dft_eV": -3.49, "difference_as_percent": 3.0}, "search_by_charge": {"+2": "It found no state more than 0.05 eV lower."}}}, "HSE06": {"method": {"name": "HSE06 supercell at one k-point, with the atoms relaxed from where r²SCAN left them after a search in PBEsol, and corrected for its size, with r²SCAN's changes of energy in a larger supercell of 190 atoms", "program": "Our DFT code, after the semilocal runs in VASP 6.6.1, with our own scripts for the search, the relaxations and the size correction", "known_error": "As it's run here, against 18 measured levels of s and p elements on a site (13 in Si or Ge), this method was 0.08 eV off on average, or 9% of the gap (36% at worst), and mostly too high, where guessing mid-gap is 32% off. That passed our mark. The tests of the method as it's run here weren't blind: the calculation, and our rules for which values count, were refined after results on those cases had been seen, though nothing was fitted to them."}, "values": {"host_band_gap_eV": 5.13, "stable_charges": [2, 1, 0], "further_charges_may_be_stable": true, "transition_levels": [{"charges": "+2/+1", "above_valence_band_eV": 4.59, "below_conduction_band_eV": 0.54}, {"charges": "+1/0", "above_valence_band_eV": null, "below_conduction_band_eV": null}], "capture_of_a_carrier": {"charge_before": 1, "captures": "hole", "zero_phonon_line_eV": 4.59, "relaxation_energy_eV": 0.84, "mean_phonon_energy_meV": 88, "huang_rhys_factor": 9.5, "classical_barrier_to_nonradiative_capture_eV": 4.2, "emission_peak_if_radiative_eV": 3.75, "emission_width_at_300_K_eV": 0.66}}}, "DD-RSH-CAM": {"method": {"name": "DD-RSH-CAM supercell at one k-point, with the atoms relaxed from where r²SCAN left them after a search in PBEsol, and corrected for its size, with r²SCAN's changes of energy in a larger supercell of 190 atoms", "program": "Our DFT code, after the semilocal runs in VASP 6.6.1, with our own scripts for the search, the relaxations and the size correction", "known_error": "As it's run here, against 16 measured levels of s and p elements on a site (13 in Si or Ge), this method was 0.10 eV off on average, or 10% of the gap (42% at worst), and mostly too high, where guessing mid-gap is 31% off. That passed our mark. It gave no value for 2 more. The tests of the method as it's run here weren't blind: the calculation, and our rules for which values count, were refined after results on those cases had been seen, though nothing was fitted to them."}, "values": {"host_band_gap_eV": 6.19, "stable_charges": [2, 1, 0], "further_charges_may_be_stable": true, "transition_levels": [{"charges": "+2/+1", "above_valence_band_eV": 5.18, "below_conduction_band_eV": 1.02}, {"charges": "+1/0", "above_valence_band_eV": null, "below_conduction_band_eV": null}], "capture_of_a_carrier": {"charge_before": 1, "captures": "hole", "zero_phonon_line_eV": 5.18, "relaxation_energy_eV": 0.98, "mean_phonon_energy_meV": 93, "huang_rhys_factor": 10.5, "classical_barrier_to_nonradiative_capture_eV": 4.47, "emission_peak_if_radiative_eV": 4.19, "emission_width_at_300_K_eV": 0.73}}}}, "agreement": "The functionals r²SCAN, HSE06 and DD-RSH-CAM agree that this defect can turn positive (a donor level), and that it is stable at a charge of +2, +1 and 0. A level counts here however deep it is, and needn't dope the crystal. Further charges may be stable in each. The one level that can be compared is (+2/+1): r²SCAN, HSE06 and DD-RSH-CAM put it 88%, 89% and 84% of the way up their gaps, and differ by 5% of the gap. Levels that aren't settled in r²SCAN, HSE06 and DD-RSH-CAM are left out of this comparison, and may differ more. These results aren't independent: the hybrids start from r²SCAN's structures and spins, or from each other's, and try no other charge, and r²SCAN takes HSE06's band edges.", "formation_energy_from_the_elements_in_mid_gap": {"about": "The guest comes from its element at 0 K, and any atom that it replaces returns to its own, so no compound limits their chemical potentials. The Fermi level is in the middle of HSE06's gap, and each method has its own lowest charge there. The elements have r²SCAN's structures and magnetic orders in each method, but for weak moments and moves worth under 0.05 eV, and any change that r²SCAN found in a larger supercell is added in each. Unless it's noted otherwise, the r²SCAN and rev-vdW-DF2 values are VASP's, shifted by our DFT code's difference from it on single points in r²SCAN. The HSE06 value comes from the same code and supercells as its levels, with no dispersion forces. The rev-vdW-DF2 value comes from single points in VASP on r²SCAN's structures and spins, at each charge within 0.5 eV of the lowest in r²SCAN. HSE06's and rev-vdW-DF2's formation energies haven't been checked against measurements.", "r²SCAN": {"program": "VASP, shifted towards our DFT code", "charge": 2, "energy_eV": -3.49}, "HSE06": {"program": "our DFT code", "charge": 2, "energy_eV": -3.42, "by_charge_with_fermi_level_at_valence_band_top_eV": {"+2": -8.55, "+1": -3.96}}, "rev-vdW-DF2": {"program": "VASP, shifted towards our DFT code", "charge": 2, "energy_eV": -3.15}, "agreement": {"on_the_sign": "they agree", "spread_eV": 0.34, "spread_as_percent_of_the_mean_size": 10}}, "explaining_quantities": {"about": "These are for the first supercell, and the charges that came out stable, except those whose energy is only an estimate. Each functional relaxes from the last one's structure, and stops once it's predicted to gain under 8 meV more (16 in r²SCAN, after its first step), so distances may be a few hundredths of an Å off its own minimum, or still the last one's. One k-point can split bonds that should be equal, by as much as 6% for a soft centre in a narrow gap, and so a splitting of that size doesn't show a real distortion. A guest's move off its site may be false too. Orbitals are Kohn–Sham ones at the supercell's one k-point, which misses the band edges, and count from that functional's own valence-band top with no correction for the cell's charge, so they aren't transition levels. The nearest atoms needn't all be bonded.", "host_band_edges_on_r²SCAN's_structure_with_the_mean_potentials_aligned": {"r²SCAN": {"valence_band_top_eV": 0.0, "conduction_band_bottom_eV": 3.94}, "HSE06": {"valence_band_top_eV": -0.71, "conduction_band_bottom_eV": 4.32}}, "host_static_permittivity_in_r²SCAN_principal_values": [24.3, 39.6, 39.6], "r²SCAN": {"moments_and_shares": "within VASP's atomic spheres", "nearest_atoms_of_the_replaced_atom_Å": {"O": [2.03, 2.03, 2.03, 2.23, 2.23, 2.23]}, "by_charge": {"+2": {"nearest_atoms_Å": {"O": [1.89, 1.89, 1.89, 1.97, 1.97, 1.97]}, "guest_off_its_site_Å": 0.15, "largest_move_of_a_host_atom_Å": 0.21, "the_cell's_moment_μB": 0, "highest_filled_orbital": {"eV": -0.09, "percent_on_the_guest": 0}, "lowest_empty_orbital": {"eV": 3.73, "percent_on_the_guest": 0}}, "+1": {"nearest_atoms_Å": {"O": [1.88, 1.89, 1.9, 1.95, 1.96, 1.99]}, "guest_off_its_site_Å": 0.16, "largest_move_of_a_host_atom_Å": 0.22, "percent_of_the_trapped_carrier_on_the_guest": 0}}}, "HSE06": {"moments_and_shares": "Hirshfeld's and Voronoi's, in our DFT code", "nearest_atoms_of_the_replaced_atom_Å": {"O": [2.06, 2.06, 2.06, 2.24, 2.25, 2.25]}, "by_charge": {"+2": {"nearest_atoms_Å": {"O": [1.91, 1.91, 1.91, 1.97, 1.97, 1.97]}, "guest_off_its_site_Å": 0.19, "largest_move_of_a_host_atom_Å": 0.24, "the_cell's_moment_μB": 0, "highest_filled_orbital": {"eV": -0.08, "percent_on_the_guest": 0}, "lowest_empty_orbital": {"eV": 5.04, "percent_on_the_guest": 0}}, "+1": {"nearest_atoms_Å": {"O": [1.91, 1.91, 1.93, 1.94, 1.95, 1.99]}, "guest_off_its_site_Å": 0.2, "largest_move_of_a_host_atom_Å": 0.25, "the_cell's_moment_μB": 1, "moment_on_the_guest_μB": 0.0, "highest_filled_orbital": {"eV": 3.76, "percent_on_the_guest": 0}, "lowest_empty_orbital": {"eV": 5.12, "percent_on_the_guest": 0}}}}, "DD-RSH-CAM": {"moments_and_shares": "Hirshfeld's and Voronoi's, in our DFT code", "nearest_atoms_of_the_replaced_atom_Å": {"O": [2.08, 2.08, 2.08, 2.25, 2.26, 2.26]}, "by_charge": {"+2": {"nearest_atoms_Å": {"O": [1.91, 1.91, 1.91, 1.96, 1.96, 1.96]}, "guest_off_its_site_Å": 0.19, "largest_move_of_a_host_atom_Å": 0.25, "the_cell's_moment_μB": 0, "highest_filled_orbital": {"eV": -0.08, "percent_on_the_guest": 0}, "lowest_empty_orbital": {"eV": 6.11, "percent_on_the_guest": 0}}, "+1": {"nearest_atoms_Å": {"O": [1.91, 1.91, 1.93, 1.93, 1.93, 1.98]}, "guest_off_its_site_Å": 0.22, "largest_move_of_a_host_atom_Å": 0.27, "the_cell's_moment_μB": 1, "moment_on_the_guest_μB": 0.0, "highest_filled_orbital": {"eV": 3.74, "percent_on_the_guest": 0}, "lowest_empty_orbital": {"eV": 6.21, "percent_on_the_guest": 0}}}}}, "structure": {"host": {"relaxed_in": "r²SCAN", "relaxed_by": "our DFT code", "cell": {"a": 5.138, "c": 13.884}, "sites": [["Li", "6a", 0, 0, 0], ["Nb", "6a", 0, 0, 0.2181], ["O", "18b", 0.0448, 0.3435, 0.2812]], "starting_structure": "a measured one from the Crystallography Open Database"}, "defect_in_r²SCAN": {"supercell_vectors_Å": [[-5.138, -8.899, 0.0], [-10.275, 0.0, 0.0], [-5.138, -2.966, -9.256]], "the_16_nearest_atoms_from_the_guest_by_charge_Å": {"+2": [["O", 1.69, 0.0, -0.85], ["O", -0.84, 1.46, -0.85], ["O", -0.85, -1.46, -0.85], ["O", 0.85, 1.21, 1.29], ["O", -1.47, 0.13, 1.29], ["O", 0.63, -1.34, 1.3], ["Nb", 0.0, 0.0, 2.93], ["Nb", -0.02, -3.05, 0.53], ["Nb", -2.63, 1.55, 0.53], ["Nb", 2.66, 1.51, 0.52], ["O", 1.69, 2.78, -0.9], ["O", 1.55, -2.85, -0.91], ["O", -3.25, 0.08, -0.91], ["Nb", 2.55, -1.51, -1.78], ["Nb", -2.59, -1.45, -1.78], ["Nb", 0.03, 2.97, -1.78]], "+1": [["O", 1.67, 0.0, -0.86], ["O", -0.87, -1.45, -0.85], ["O", -0.86, 1.46, -0.86], ["O", 0.83, 1.22, 1.28], ["O", 0.6, -1.33, 1.3], ["O", -1.51, 0.14, 1.29], ["Nb", 0.01, -0.01, 2.89], ["Nb", 2.67, 1.49, 0.5], ["Nb", -2.64, 1.56, 0.52], ["Nb", -0.04, -3.08, 0.47], ["O", 1.55, -2.83, -0.9], ["O", 1.66, 2.79, -0.89], ["O", -3.27, 0.08, -0.92], ["Nb", 0.01, 2.97, -1.79], ["Nb", -2.6, -1.45, -1.79], ["Nb", 2.57, -1.5, -1.82]]}}}, "notes": {"on all the methods": ["Charges from +2 to 0 were calculated, in a supercell of 80 atoms whose images lie 10.3 Å apart. There, at one mean-value k-point, away from Γ, VASP relaxed 28 defect structures with PBEsol, and then, with r²SCAN, the best at each charge that the defect held. A relaxation stops, often at its first step in the second functional, once it is predicted to gain under 4 meV more in the first or 8 meV in the second (16 after its first step), and that gain is counted. One that runs out of steps may have up to 50 meV left. The size correction (after Kumagai and Oba) uses a static permittivity of 24 to 40 by axis. Of the structures in PBEsol, 16 began from random distortions, at charges of +2 and +1. Where PBEsol left other forms near the best there, the lowest few were relaxed in r²SCAN too. That stage found no clearly lower state that is counted.", "Only the nearest neighbours are listed, so longer bonds may be left out.", "Every value leaves out spin–orbit coupling, which in r²SCAN narrows the host's gap by 0.04 eV (1%).", "The host was relaxed with its symmetry kept. On a coarser k-mesh that both codes took, VASP's gap with the supercell's PAW files differs from our DFT code's in HSE06 by −0.108 eV (−2.2%), and in DD-RSH-CAM by −0.125 eV (−2.1%). The conduction-band bottom is set by our DFT code's gap, so depths below it from VASP's cells would change by as much against VASP's own.", "DD-RSH-CAM's share of exact exchange comes from the electronic permittivity in r²SCAN, and wasn't made self-consistent. Fitted to the screening in the random-phase approximation on r²SCAN's bands, its inverse range is 1.40 Å⁻¹.", "The search can still miss a lower structure. In 91 settled defects of a random sample, twelve further random starting structures at each charge that they held lowered the least energy at some Fermi level by over 0.1 eV in 11, in r²SCAN's first supercell. The median of those falls was 0.4 eV (17% of the gap), and the largest 1.9 eV. Counting unstable charges too, 27 of 424 states fell by over 0.1 eV. This record's values include no such further random structures.", "To scale any error here, 0.1 eV is 2% of this crystal's gap in HSE06. The tests and other runs of ours that the methods' notes cite mostly used earlier builds of the programs."], "on r²SCAN": ["Aligned by the mean electrostatic potential, HSE06's valence-band top lies 0.71 eV below r²SCAN's, and its conduction-band bottom 0.38 eV above r²SCAN's, whose gap is 3.94 eV with the supercell's settings. Unless it is said below, a deep level stays put while those edges move, so its depth changes by that edge's shift.", "With r²SCAN, VASP also relaxed the states that are stable or nearly so in a larger supercell, of 190 atoms whose images lie 13.7 Å apart, and corrected them likewise. That changed their energies by −0.07 eV at +2, +0.06 eV at +1, +0.13 eV at +1 with the electron trapped and +0.10 eV at +1 with the electron trapped in another way. The results include those changes, while the structures are the first cell's. Any other charge takes the change of the nearest one that was repeated without a trapped carrier. Counting from the valence-band top, the first cell alone gave (+2/+1) at 4.24 eV; (+1/0) not settled. A still larger cell might move (+2/+1) by up to as much again, either way.", "At the level (+2/+1) the electron is localised on a single Nb (one with 6 O neighbours). Its energy is taken from the orbital that it fills, in the distorted cell with that orbital empty, since r²SCAN would spread it out, and moves with the conduction-band bottom from r²SCAN to HSE06. The level (+1/0) isn't given: a further electron may well be held like the one before it, but this method can't show how deeply. It isn't known whether the defect can turn negative.", "At a charge of +2, it has 6 O at 1.89 to 1.97 Å, where Li had 6 O at 2.05 to 2.24 Å. At a charge of +1 the defect has the localised electron. 50% of its orbital is on one Nb, with 22% in all on two more Nb nearby. The first Nb's 6 bonds to O, of 1.93 to 2.10 Å, change by between −0.03 and +0.09 Å.", "At a charge of +1 the defect can capture a hole from the valence-band top, which frees 4.41 eV. The atoms then move, by 1.3 amu^½ Å in mass-weighted distance, and give 0.70 eV to phonons, so the emission peaks at 3.72 eV. That relaxation includes its change of +0.10 eV from the first supercell to the larger one in r²SCAN, since that cell changed the two charges' energies unequally. Of the first supercell's 0.60 eV, 0.33 eV is the correction for the cell's size, mostly for the ions' polarisation beyond it. The motion and its forces are only those within the cell. By the forces that set off that motion, the phonons' mean energy is 82 meV, and so the Huang–Rhys factor is 8.4. That makes the band 0.56 eV wide at half its height in the cold, and 0.59 eV at 300 K. The two states' parabolas cross 5.0 eV up, which is the classical barrier to capture without light. Any error in HSE06's gap passes into these energies. Stiff modes rule the phonons' mean energy, so the Huang–Rhys factor is a lower bound. The hole is taken from its band's edge, though by this method it first traps itself in this crystal, by 0.74 eV, which would lower the zero-phonon line by as much. In our tests of an earlier version of this method in GaN, emission peaks were 0.15 to 0.9 eV too low, or 4 to 26% of its gap.", "By this method an electron also traps itself in the perfect crystal, by 0.37 eV, so no more than the rest of its depth binds it to the defect.", "These numbers aren't settled, and are only for information. With the Fermi level at the valence-band top, the formation energy came out at 1.92 eV or less at a charge of 0. A bound isn't a run's energy, but that of the next charge with a weakly bound carrier added.", "O₂ is taken as no richer than at 1000 K and 1 bar, and all else is at 0 K. With the Fermi level less than 3.76 eV above the valence-band top its energy is below zero, so it would form until it had pushed the Fermi level back.", "In such a compound of Nb, HSE06's gap may be too wide as well as too narrow, and the levels' depths err with it. The edges' error also passes into the formation energies of charged states, and of those with a shallow or localised carrier.", "The chemical potentials rest on energies at 0 K in r²SCAN, by our DFT code, of the elements, the host and any competing phases, each relaxed within its symmetry and searched for lower magnetic states in small cells. Those phases were picked from lists of known and predicted crystals by earlier calculations and learned potentials' estimates, so one may have been missed. Unmeasured cells that seem to be only the host with a little of the guest weren't counted.", "The formation energy depends only on the difference between the two chemical potentials, and other pairs may give the same."], "on HSE06": ["Our DFT code then relaxed the perfect cell and three of the defect's structures in HSE06, on the same lattice. The perfect cell's atoms moved by up to 0.06 Å, which gained 0.96 eV, and the defect's structures were given the same moves beforehand. The valence-band top and the gap of 5.13 eV are HSE06's by our DFT code for the crystal's own cell, whose atoms were relaxed likewise, but on a k-mesh and with its symmetry kept. That widened the gap by 0.10 eV.", "At each structure's end our DFT code searched for a lower electronic state, with the net spin free. The atoms were held in that search, so it can miss a state that is lower only once they have moved. For the states that count it found none more than 0.03 eV lower.", "With r²SCAN, VASP also relaxed the states that are stable or nearly so in a larger supercell, of 190 atoms whose images lie 13.7 Å apart, and corrected them likewise. That changed their energies by −0.07 eV at +2 and +0.10 eV at +1. HSE06 wasn't run in that cell, and its energies at those charges are given the same changes. A still larger cell might move a level by up to as much again, either way. Any other charge takes the change of the nearest one that was repeated without a trapped carrier. Where its own electron is spread and not trapped, that state takes the change of the one without it.", "As the Fermi level rises through the gap, the defect's charge goes from +2 to +1, then 0. (+2/+1) lies 4.59 eV above the valence-band top and 0.54 eV below the conduction-band bottom. (+1/0) isn't settled: at a charge of 0, a further electron may well be held like the one before it, but this method can't show by how much. It isn't known whether the defect can turn negative.", "Counting from the valence-band top, the study from r²SCAN's energies, in HSE06's gap of 5.03 eV on r²SCAN's structure, has (+2/+1) at 4.41 eV; (+1/0) not settled. That study's energy at a charge of +1 isn't plain r²SCAN's, whose self-interaction tends to spread a carrier. The trapped electron's energy is taken from its orbital, as calculated in the same structure without that carrier.", "At a charge of +2, it has 6 O at 1.91 to 1.97 Å, where Li had 6 O at 2.09 to 2.26 Å. At a charge of +1, with one unpaired electron and 64% of the atoms' spin on one Nb, it has 6 O at 1.91 to 1.99 Å, where Li had 6 O at 2.09 to 2.26 Å.", "The defect's own relaxation in HSE06 gained 0.05 eV at +2 and 0.15 eV at +1. With self-interaction taken out, the study in r²SCAN traps an electron 0.62 eV from the conduction-band bottom, at a charge of +1. Methods can differ by half an eV or more on such a carrier, even on one structure.", "At a charge of +1 the defect can capture a hole from the valence-band top, which frees 4.59 eV. The atoms then move, by 1.6 amu^½ Å in mass-weighted distance, and give 0.84 eV to phonons, so the emission peaks at 3.75 eV. That relaxation includes its change of +0.10 eV from the first supercell to the larger one in r²SCAN, since that cell changed the two charges' energies unequally. Of the first supercell's 0.74 eV, 0.20 eV is the correction for the cell's size, mostly for the ions' polarisation beyond it. The motion and its forces are only those within the cell. By the forces that set off that motion, the phonons' mean energy is 88 meV, and so the Huang–Rhys factor is 9.5. That makes the band 0.64 eV wide at half its height in the cold, and 0.66 eV at 300 K. The two states' parabolas cross 4.2 eV up, which is the classical barrier to capture without light. Any error in HSE06's gap passes into these energies. Stiff modes rule the phonons' mean energy, so the Huang–Rhys factor is a lower bound. This hybrid's light, as it's calculated here, wasn't checked against measurement.", "In such a compound of Nb, HSE06's gap may be too wide as well as too narrow, and the levels' depths err with it."], "on DD-RSH-CAM": ["Our DFT code then relaxed the perfect cell and three of the defect's structures in DD-RSH-CAM, on the same lattice. The perfect cell's atoms moved by up to 0.08 Å, which gained 1.75 eV, and the defect's structures were given the same moves beforehand. The valence-band top and the gap of 6.19 eV are DD-RSH-CAM's by our DFT code for the crystal's own cell, whose atoms were relaxed likewise, but on a k-mesh and with its symmetry kept. That widened the gap by 0.16 eV. DD-RSH-CAM's share of exact exchange falls from 100% at short range to 20% at long range, which is the inverse of the crystal's electronic permittivity, and is half way between at 0.3 Å. Where a band edge is made of d levels whose shell isn't full, DD-RSH-CAM's gap can be far too wide: by 1 to 3 eV in the monoxides from MnO to NiO (Liu et al., 2020, J. Phys.: Condens. Matter 32, 015502). In our tests it is 0.7 eV too wide in TiO₂, whose shell is empty, and in LiCoO₂, whose cobalt has no moment, it is 6.5 eV where HSE06 gives 4.2.", "At each structure's end our DFT code searched for a lower electronic state, with the net spin free. The atoms were held in that search, so it can miss a state that is lower only once they have moved. For the states that count it found none more than 0.03 eV lower.", "With r²SCAN, VASP also relaxed the states that are stable or nearly so in a larger supercell, of 190 atoms whose images lie 13.7 Å apart, and corrected them likewise. That changed their energies by −0.07 eV at +2 and +0.10 eV at +1. DD-RSH-CAM wasn't run in that cell, and its energies at those charges are given the same changes. A still larger cell might move a level by up to as much again, either way. Any other charge takes the change of the nearest one that was repeated without a trapped carrier. Where its own electron is spread and not trapped, that state takes the change of the one without it.", "As the Fermi level rises through the gap, the defect's charge goes from +2 to +1, then 0. (+2/+1) lies 5.18 eV above the valence-band top and 1.02 eV below the conduction-band bottom. (+1/0) isn't settled: at a charge of 0, a further electron may well be held like the one before it, but this method can't show by how much. It isn't known whether the defect can turn negative.", "Counting from the valence-band top, the study from r²SCAN's energies, in HSE06's gap of 5.0 eV, has (+2/+1) at 4.41 eV; (+1/0) not settled. That puts (+2/+1) 0.62 eV below HSE06's conduction-band bottom. That study's energy at a charge of +1 isn't plain r²SCAN's, whose self-interaction tends to spread a carrier. The trapped electron's energy is taken from its orbital, as calculated in the same structure without that carrier.", "At a charge of +2, it has 6 O at 1.91 to 1.96 Å, where Li had 6 O at 2.10 to 2.27 Å. At a charge of +1, with one unpaired electron and 71% of the atoms' spin on one Nb, it has 6 O at 1.91 to 1.98 Å, where Li had 6 O at 2.10 to 2.27 Å.", "The defect's own relaxation in DD-RSH-CAM gained 0.10 eV at +2 and 0.36 eV at +1. With self-interaction taken out, the study in r²SCAN traps an electron 0.62 eV from the conduction-band bottom, at a charge of +1. Methods can differ by half an eV or more on such a carrier, even on one structure.", "At a charge of +1 the defect can capture a hole from the valence-band top, which frees 5.18 eV. The atoms then move, by 1.6 amu^½ Å in mass-weighted distance, and give 0.98 eV to phonons, so the emission peaks at 4.19 eV. That relaxation includes its change of +0.10 eV from the first supercell to the larger one in r²SCAN, since that cell changed the two charges' energies unequally. Of the first supercell's 0.88 eV, 0.15 eV is the correction for the cell's size, mostly for the ions' polarisation beyond it. The motion and its forces are only those within the cell. By the forces that set off that motion, the phonons' mean energy is 93 meV, and so the Huang–Rhys factor is 11. That makes the band 0.71 eV wide at half its height in the cold, and 0.73 eV at 300 K. The two states' parabolas cross 4.5 eV up, which is the classical barrier to capture without light. Any error in DD-RSH-CAM's gap passes into these energies. Stiff modes rule the phonons' mean energy, so the Huang–Rhys factor is a lower bound. This hybrid's light, as it's calculated here, wasn't checked against measurement."]}, "run_times": ["HSE06 single point, with a search for lower states, in our DFT code, 2 runs (80 atoms): 119 to 359 s each on 8 vCPUs (AMD EPYC).", "HSE06 relaxation, with a search for lower states, in our DFT code, 4 runs (80 atoms): 281 to 1,612 s each on 8 vCPUs (AMD EPYC, Intel Xeon).", "HSE06 band edges of the host in our DFT code (10 atoms): 14 s on 16 vCPUs (AMD EPYC).", "HSE06 relaxation of the host's own cell in our DFT code (10 atoms): 31 s on 8 vCPUs (AMD EPYC).", "HSE06 band edges of the host in our DFT code (10 atoms): 104 s on 8 vCPUs (Intel Xeon).", "DD-RSH-CAM single point, with a search for lower states, in our DFT code, 2 runs (80 atoms): 170 to 384 s each on 8 vCPUs (AMD EPYC).", "DD-RSH-CAM relaxation, with a search for lower states, in our DFT code, 4 runs (80 atoms): 386 to 4,800 s each on 8 vCPUs (AMD EPYC, Intel Xeon).", "DD-RSH-CAM band edges of the host in our DFT code (10 atoms): 30 s on 16 vCPUs (AMD EPYC).", "DD-RSH-CAM relaxation of the host's own cell in our DFT code (10 atoms): 57 s on 8 vCPUs (AMD EPYC).", "DD-RSH-CAM band edges of the host in our DFT code (10 atoms): 84 s on 8 vCPUs (Intel Xeon).", "HSE06 single point of a reference in our DFT code, 2 runs (1 atoms): 10 to 11 s each on 8 vCPUs (AMD EPYC).", "r²SCAN single point, with a search for lower states, in our DFT code, 3 runs (80 atoms): 29 to 68 s each on 8 vCPUs (AMD EPYC).", "r²SCAN single point of a reference in our DFT code, 2 runs (1 atoms): 3 s each on 8 vCPUs (AMD EPYC)."]}